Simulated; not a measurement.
{"formula": "BaSnNb2O8", "space_group": "C2/m", "property": "refractive index and optical absorption", "method": {"name": "r²SCAN by independent particles, moved to HSE06's gap, without excitons, local fields, phonons or spin–orbit coupling", "program": "dft", "known_error": "In our tests on 54 crystals with direct gaps over 1.2 eV, it missed the refractive index measured below the gap by 3% on average, while Abbe numbers were about a quarter too high, and absorption near the edge was often only half the measured."}, "notes": ["The onsets share the error of HSE06's gap. In our tests on 35 oxides of early transition metals to which it gave over 4 eV, HSE06's gap was always wider than the measured one, mostly an edge of absorption, by 1.0 eV on average.", "Coordinates of k are in the reciprocal axes of the conventional cell.", "The remaining notes are on the crystal's structure and ground state.", "In a wide-gap oxide of Ti, V, Nb, Ta, Mo or W, the gap in r²SCAN is typically 0 to 15% below the measured edge of absorption, by our tests."], "structure": {"cell": {"a": 8.953, "b": 5.999, "c": 7.74, "beta": 92.52}, "sites": [["Ba", "2a", 0, 0, 0], ["Sn", "2c", 0, 0, 0.5], ["Nb", "4i", 0.3717, 0, 0.7093], ["O", "4i", 0.2243, 0, 0.5373], ["O", "4i", 0.2998, 0, 0.9209], ["O", "8j", -0.0141, 0.2365, 0.6925]], "relaxed_in": "r²SCAN", "starting_structure": "a calculated one from the Open Quantum Materials Database"}, "values": {"refractive_index_at_long_wavelengths": 1.82, "electronic_permittivity": 3.32, "refractive_index_at_589_nm": 1.85, "refractive_index_at_589_nm_by_polarisation": {"nearly perpendicular to the bc plane": 1.82, "along b": 1.83, "at 4° from c": 1.9}, "birefringence_at_long_wavelengths": 0.078, "birefringence_at_589_nm": 0.083, "abbe_number": 41, "onset_of_direct_absorption_at_1_per_μm_eV": 6.11, "onset_above_band_gap_eV": 0.3, "onset_of_direct_absorption_at_10_per_μm_eV": 6.32, "direct_absorption_at_589_nm_per_μm": 0, "efficiency_of_an_ideal_solar_cell_0.5_μm_thick_by_direct_absorption_percent": 0.0}, "ground_state": {"method": "r²SCAN", "program": "dft", "energy_above_hull_meV_per_atom": 124, "magnetic_order": "none"}, "notes_on_the_results": {"notes": ["Every transition is moved up by 1.10 eV, which makes the least direct gap 6.03 eV, as in HSE06. The band gap in HSE06 is 5.81 eV, and without phonons nothing is absorbed between the two.", "The transition across r²SCAN's least direct gap, at the zone-boundary point k = (0.5, 0.5, 0), is forbidden or nearly so: its Kane energy 2|p|²/m is under 0.01 eV. The first transition at that point whose mean Kane energy is 1 eV or more lies 1.23 eV higher.", "Some polarisation reaches 1 per μm at 6.09 eV, and at 6.18 eV all of them do, a spread of 0.09 eV. The first polarisation lies at 30° from a and the last at 35° from a, 65° apart.", "Up to 13 eV, the mean ε₂, smoothed by 0.1 eV, has peaks of 4.7 at 7.2 eV, 6.0 at 9.4 eV, 6.0 at 10.1 eV and 2.3 at 11.9 eV."]}, "run_times": {"this_property": ["HSE06 single point with band energies (12 atoms, 30 k-points, bands at 7 k-points): 17 s on 16 vCPUs (AMD EPYC).", "r²SCAN single point with independent-particle optics (12 atoms, 96 k-points, 48-point k-mesh for the optics, 106 bands, k·p interpolation between the k-points): 72 s on 4 vCPUs (AMD EPYC).", "r²SCAN single point with independent-particle optics (12 atoms, 96 k-points, 1 k-point for the optics, 41 empty bands): 21 s on 4 vCPUs (AMD EPYC).", "Together these used 11 vCPU-minutes."]}}